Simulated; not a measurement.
{"fragment": "SiH3", "formula": "SiH3", "covered_by": "Si*, 4 in the cell, or 3.7 a nm²", "face": "Ir(211)", "about": "Part of a network of reactions for the thermal atomic layer deposition of Ir on itself. The slab was cut from the crystal at rev-vdW-DF2's lattice (a = 3.859 Å), and is 8.5 Å thick, with its lowest 50% of atoms held. It has (111) terraces three atoms wide, between (100) steps. In rev-vdW-DF2's tests of this slab with Cl, CO and an adatom, a finer k-mesh than the energies' moved an energy of adsorption by up to 0.008 eV (0.4%), a wider cell (where the site was the same) by 0.009 eV (0.5%), and more held layers by 0.02 eV (1.2%), where the percentages are of those energies' mean size.", "method": "Plane-wave PAW DFT in our DFT code. rev-vdW-DF2 made the structures and vibrations, from starts that learned potentials proposed, and r²SCAN+rVV10, optB88-vdW and RPBE are single points on those structures. optB88-vdW is close kin to rev-vdW-DF2, so their agreement shows little. RPBE has no dispersion, so it binds large fragments too weakly, to the slab and to each other. A star marks what is adsorbed. Energies are electronic, with no zero-point energy unless they say so. PET-MAD ran with D3 dispersion. The slab is Ir72, with its lowest 36 atoms held, in a cell of 1.09 nm² by 25 Å, with a dipole correction. Its k-mesh is 2×2 shifted for structures and 3×3 shifted for energies, which are extrapolated from a Gaussian smearing of 0.2 eV. Each energy had a search for lower electronic states. rev-vdW-DF2's also tested for a magnet, and the other methods have spin only where it found one. In a bond or a structure the slab's atoms are marked (s) and the layer's (l), and z is from the slab's highest atom under the layer alone. Atoms count as bonded within 1.22 times the sum of their covalent radii plus 0.1 Å, and hollows of different stacking aren't told apart. The layer serves as the surface. Its atoms stay near their places in the lowest arrangement found in which all touch the slab, and none of the slab's moves by over about 1.8 Å. Each energy is taken against that layer alone. Whatever the equation names is added to the whole layer. Whether such a layer would form, or last at a process's temperature, isn't tested here.", "the_layer_alone_in_rev-vdW-DF2": {"copies_by_their_bonds": {"Si to 5 Ir": 4}, "contacts_of_bonding_length_between_copies": {"Si–Si": 2}}, "known_errors": ["Against 9 binding energies of H, O and small molecules on Ru, Rh and Ir, derived from measurements, the mean absolute error was 0.33 eV (29% of the mean size) in rev-vdW-DF2, 0.49 (43%) in r²SCAN+rVV10, 0.33 (29%) in optB88-vdW and 0.29 (25%) in RPBE. In rev-vdW-DF2, all of them were too strong. RPBE's error is mostly that of NH₃ and two alkanes, which it binds too weakly or not at all. In rev-vdW-DF2, 7 differences between them of over 0.2 eV (0.61 on average) were 25% off, and 100% had the right sign. So rev-vdW-DF2 missed our pass mark (0.2 eV and 25%, with differences under 50% off and 85% right in sign). Trends between faces are barely tested. No measured case had a halogen, a precursor or a large ligand, or was on Mo or a compound.", "That check is of clean faces. Among spectators only two values were checked, water's binding among O on Ru and CO's barrier to burning among O on Rh (with 0.44 of a layer, against the measured 0.5), and the mean absolute error was 0.18 eV (20% of the mean size) in rev-vdW-DF2, 0.33 (37%) in r²SCAN+rVV10, 0.18 (21%) in optB88-vdW and 0.27 (30%) in RPBE. These are too few for a pass.", "A lower arrangement may exist. A fragment that is no step's reactant has seldom had such a start.", "Of 161 random states and tops on covered faces, a search twice as long from another seed found one lower by over 0.1 eV for 29 (18%), by 1.12 eV at most, and only a higher one for 25. It found one for 1 of the 2 that had none.", "In 14 random cases with no spin in the narrower cells, VASP's r²SCAN+rVV10 gave the saddles' heights over their two ends within 0.008 eV of this program's on average (1.0% of their mean size), and 0.04 eV at worst."], "search": "The learned potential PET-MAD relaxed 32 starts, and then 16 changes to the lowest. Another learned potential relaxed the lowest again, with more starts. DFT relaxed 3 of the proposed structures.", "run_times": ["a search for a fragment's layers with the learned potential PET-MAD (98 atoms): 3,565 s on 16 vCPUs (AMD EPYC).", "anneals by molecular dynamics, and relaxations with a learned potential, and not DFT (76 atoms): 135 s on one shared H100.", "relaxations with a learned potential, and not DFT, 2 runs (76 to 80 atoms): 1 to 16 s each on one shared H100.", "rev-vdW-DF2 relaxation of a slab in our DFT code, 7 runs (76 to 80 atoms): 72 to 273 s each on 16 vCPUs (AMD EPYC).", "rev-vdW-DF2 single point on a slab in our DFT code, with a search for lower electronic states, 2 runs (76 atoms): 57 to 375 s each on 16 vCPUs (AMD EPYC).", "a search for a fragment's poses with the learned potential PET-MAD (80 atoms): 309 s on 16 vCPUs (AMD EPYC).", "r²SCAN+rVV10 single point on a slab in our DFT code, with a search for lower electronic states (76 atoms): 185 s on 16 vCPUs (AMD EPYC).", "optB88-vdW single point on a slab in our DFT code, with a search for lower electronic states (76 atoms): 46 s on 16 vCPUs (AMD EPYC).", "RPBE single point on a slab in our DFT code, with a search for lower electronic states (76 atoms): 56 s on 16 vCPUs (AMD EPYC)."]}